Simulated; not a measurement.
{"property": "capture of carriers at a defect's level", "host": "monoclinic ZrO₂", "formula": "ZrO2", "space_group": "P2_1/c", "defect": "Nb on a site of Zr", "symbol": "Nb_Zr", "level": "(+1/0)", "series": ["Capture at the levels of Nb_Zr in monoclinic ZrO₂", "Capture at the (+1/0) level of Nb_Zr in monoclinic ZrO₂, alone and with a neighbouring defect", "Capture at the (+1/0) level of defects on a site of Zr in monoclinic ZrO₂", "Capture at the (+1/0) level of Nb on a cation's site, in several hosts"], "method": "Every value is calculated by DFT, and not measured, in our plane-wave PAW DFT code. Each is under its method's name: the screened hybrid HSE06; DD-r²SCAN, which is r²SCAN with a share of 1/ε∞ = 0.206 of unscreened exact exchange; the middle-range hybrid HISS; or plain r²SCAN, whose gap is too narrow. The cell has 144 sites, on r²SCAN's lattice, with one mean-value k-point and smooth cutoffs centred on 510 eV (HSE06 and HISS) and 540 eV (DD-r²SCAN and r²SCAN). Each charge's start came from a search of many sites, shapes and spins in r²SCAN and HSE06, on an earlier build. HSE06 relaxed those starts. To find two states that a downhill path joins, one charge's structure is then given the other charge and relaxed. Each method relaxed both states at those spins, and followed each along the line through the minima, with closed shells kept unpolarised. Lower electronic states were searched for at both minima's structures, and not at the other points. The points take a looser SCF tolerance than the default, which moved a test's energy by under 0.2 meV. Where the carrier leaves its orbital on the defect, the difference of the two curves is extended as a straight line. Levels have Kumagai and Oba's correction (Phys. Rev. B 89, 195205), and count from that method's own band edges. The ions beyond the cell are added, as a second vibration that a point charge displaces, to the relaxation energies, Huang–Rhys factors, light, barriers and cross-sections. Cross-sections follow Alkauskas, Yan and Van de Walle (Phys. Rev. B 90, 075202), on each method's anharmonic curves. All take HSE06's electron–phonon coupling with the bands within 26 meV of the edge, uncorrected for the cell's charge, and a point charge's Sommerfeld factor at HSE06's harmonic mean mass. That analysis is by our own code. There is no spin–orbit coupling, dispersion term, vibrational entropy or narrowing of the gap by vibrations.", "lab_check": {"result": "This kind missed most of the marks that were set before it was compared with measurements. Only its levels passed. The figures are HSE06's, mostly for Si, Ge and GaN, and no gate oxide or silicon nitride was checked.", "levels": "Passed in HSE06 and DD-r²SCAN, and missed in the other two. 55 of 57 were found, and missed by 0.13 eV on average (10% of the gap), and by up to 0.67. DD-r²SCAN's missed by 0.13, HISS's by 0.18 and r²SCAN's by 0.28. Differences within a host missed by 0.14 eV, which is 90% of their mean size, though those over 0.2 eV had the right sign in 93% of pairs. The only three in oxides (Ga₂O₃ and ZnO) were all about 0.4 eV too shallow (34 to 71% of their depth). HSE06's gaps of GaN and AlN are 8% too narrow, and the other hybrids' 5 to 16% too wide. Oxides' gaps may be further off.", "relaxation_energies": "Missed. 20 were too large by 0.17 eV on average (53% of the measured mean), as an offset and not a factor, and the other hybrids' were larger still. In GaN about 0.07 eV of that comes from how the measured ones are defined. Changes within a host were good to 28%, and those over 0.1 eV had the right sign in 96% of pairs. Ten phonon energies were 37% too low, largely as they leave out the ions beyond the cell.", "light": "Missed. All 16 energies were too low, by 0.45 eV on average (17%; DD-r²SCAN's missed by 12% and HISS's by 11%) and by up to 1.3 in ZnO, though changes over 0.2 eV within a host all had the right sign. Ten widths in GaN were within 11% on average, but their order was unreliable.", "cross_sections": "Missed badly. 30 of 44 got a value. The 16 that release under three times their relaxation energy were off by a median factor of 10, and by up to 10⁵. The other 14 were off by a median factor of about 6,000, and by up to 10¹⁰ or more, nearly all too low, as were all 7 at attractive centres.", "barriers": "Missed. The cross-sections' own had a value for only 11, which missed by 0.02 eV on average, or as much as their size. Of the 16 classical barriers on the curves, 8 were under 0.1 eV, and the rest were 0.12 to 2.3 eV. So a high barrier or a small cross-section here doesn't show that the real capture is slow."}, "known_error": "A random sample, of 69 levels of 25 defects, was repeated in HSE06 in a cell about twice as large, at one k-point. In gaps over 2 eV the levels moved by 0.3% of the gap on average, the relaxation energies by 1.5% of their mean and the barriers by 5% of theirs. In narrower gaps those were 1.3%, 7% and 27%, the last mostly in a few cases. Cross-sections typically moved under twofold, but at worst by over 10⁵ (in Ge). By the later, fuller set of those repeats, about one in nine distances between the minima, and one in seven Huang–Rhys factors, moved by 10% or more. Searching 26 crossings in all coordinates changed their barriers by about 20% of their mean, and lowered 5 by over 0.1 eV. In a small cell, VASP's HSE06 repeated 172 sums of the two relaxation energies to 0.3% of their mean in the wider gaps, and to 0.5% in the narrower. In one more it ended in another electronic state, and was 55% higher. A barrier that rests on an extended curve is rough. Searching 61 defects again, with three times the random moves, found a lower state at 7 of their 183 stable charges (4%).", "definitions": "Q is the mass-weighted distance along the straight line from the higher charge's minimum (x = 0) to the lower's (x = 1). A charge's relaxation energy is its energy at the other's structure above its own minimum. Its phonon energy is from the cell's curvature along Q about that minimum, and its Huang–Rhys factor counts the phonons in its relaxation. A barrier on the curves is the least classical energy at which the two states meet, with the carrier at its band's edge. Tunnelling or a crossing off the line can make a real activation energy far lower, and a repulsive centre's field adds to it. Marcus's is (released − λ)²/4λ, for the mean relaxation energy λ, where the two are within twofold. A capture is inverted if it releases more than the final charge's relaxation energy. Light's energies are vertical ones, between the level and that band's edge. They're given where they lie in the gap and both charges keep the carrier on the defect, and don't show that it glows. A width is at half height, for a Gaussian. It takes one vibration along the line for all those in the cell, and so is narrower than they would give wherever soft and stiff ones both take part. A cross-section is for direct capture by many phonons alone, into one final structure, and is the coefficient over √(3kT/m), with the density-of-states mass. It leaves out capture through excited or hydrogen-like states, other vibrations, Auger capture and light, so a real one can be far larger. The carrier is taken to be in its band, though many oxides trap holes by themselves. A host's atom between the sites, with an empty site beside it, has sometimes just swung aside by about 1 Å, with its bonds whole. A small v is a vacancy.", "notes_with_values_in_HSE06_unless_they_name_another_method": ["In this host HSE06 traps a hole with no defect, about 0.18 eV from its band's edge. So a defect binds one only by as much as its level is deeper than that."], "band_gap_eV": {"HSE06": 5.29, "DD-r²SCAN": 6.01, "HISS": 6.14, "r²SCAN": 4.15}, "level_above_valence_band_eV": {"HSE06": 3.82, "DD-r²SCAN": 4.13, "HISS": 4.19, "r²SCAN": 3.22}, "distance_between_the_minima_u½Å": {"HSE06": 1.26, "DD-r²SCAN": 1.25, "HISS": 1.25, "r²SCAN": 1.2}, "longest_move_of_an_atom_Å": {"HSE06": 0.11, "DD-r²SCAN": 0.12, "HISS": 0.12, "r²SCAN": 0.1}, "part_of_each_relaxation_energy_from_ions_beyond_the_cell_eV": 0.27, "states": [{"charge": 1, "net_spin_μB": 0, "structure_in_HSE06": "One Nb lies on a 7-fold site of Zr, with 7 O at 1.91 to 2.29 Å.", "relaxation_energy_eV": {"HSE06": 0.9, "DD-r²SCAN": 0.93, "HISS": 0.99, "r²SCAN": 0.8}, "phonon_energy_meV": {"HSE06": 59, "DD-r²SCAN": 61, "HISS": 64, "r²SCAN": 57}, "Huang_Rhys_factor": {"HSE06": 14.0, "DD-r²SCAN": 14.0, "HISS": 14.0, "r²SCAN": 12.0}}, {"charge": 0, "net_spin_μB": 1, "structure_in_HSE06": "One Nb lies on a 7-fold site of Zr, with 7 O at 2.00 to 2.28 Å.", "relaxation_energy_eV": {"HSE06": 0.9, "DD-r²SCAN": 0.94, "HISS": 1.01, "r²SCAN": 0.75}, "phonon_energy_meV": {"HSE06": 57, "DD-r²SCAN": 59, "HISS": 62, "r²SCAN": 54}, "Huang_Rhys_factor": {"HSE06": 14.0, "DD-r²SCAN": 14.0, "HISS": 15.0, "r²SCAN": 12.0}}], "electron_capture": {"reaction": "Nb_Zr(+1) + e⁻ → Nb_Zr(0)", "centre": "attractive", "energy_released_eV": {"HSE06": 1.47, "DD-r²SCAN": 1.88, "HISS": 1.95, "r²SCAN": 0.93}, "barrier_rests_on_an_extended_curve_in": "DD-r²SCAN and r²SCAN", "barrier_on_the_curves_eV": {"HSE06": 0.09, "r²SCAN": 0.01}, "Marcus's_barrier_eV": {"HSE06": 0.09, "DD-r²SCAN": 0.24, "HISS": 0.22, "r²SCAN": 0.01}, "emitted_light_eV": {"HSE06": 0.56, "DD-r²SCAN": 0.94, "HISS": 0.94, "r²SCAN": 0.19}, "its_width_at_0_K_eV": {"DD-r²SCAN": 0.59, "HISS": 0.63}, "absorbed_light_that_frees_the_carrier_eV": {"HSE06": 2.37, "DD-r²SCAN": 2.81, "HISS": 2.95, "r²SCAN": 1.73}, "doubts_on_the_cross_section": "A value over 1.4e-14 cm² passes what s-wave scattering allows at 300 K, so it only shows that the capture is very fast.", "direct_multiphonon_cross_section_at_300_K_cm²": {"HSE06": 4.2e-14, "DD-r²SCAN": 2.4e-15, "HISS": 3.8e-15, "r²SCAN": 2e-13}, "its_range_among_the_hybrids_in_decades": 1.2, "in_HSE06": {"coupling_eV_per_u½Å": 0.065, "coupling_taken_at": "Nb_Zr(0)", "Sommerfeld_factor_at_300_K": 9.7, "coefficient_at_300_K_cm³_per_s": 2.8e-07, "cross_section_cm²": {"150 K": 6.8e-14, "450 K": 3.7e-14}, "its_activation_energy_near_300_K_eV": -0.01}}, "hole_capture": {"reaction": "Nb_Zr(0) + h⁺ → Nb_Zr(+1)", "centre": "neutral", "energy_released_eV": {"HSE06": 3.82, "DD-r²SCAN": 4.13, "HISS": 4.19, "r²SCAN": 3.22}, "barrier_on_the_curves_eV": {"HSE06": "over 2.5", "DD-r²SCAN": "over 2.5", "HISS": "over 2.5"}, "Marcus's_barrier_eV": {"HSE06": 2.36, "DD-r²SCAN": "over 2.5", "HISS": "over 2.5", "r²SCAN": 1.93}, "emitted_light_eV": {"HSE06": 2.92, "DD-r²SCAN": 3.2, "HISS": 3.19, "r²SCAN": 2.42}, "its_width_at_0_K_eV": {"HSE06": 0.57, "DD-r²SCAN": 0.58, "HISS": 0.61, "r²SCAN": 0.54}, "absorbed_light_that_frees_the_carrier_eV": {"HSE06": 4.73, "DD-r²SCAN": 5.07, "HISS": 5.2, "r²SCAN": 3.97}, "doubts_on_the_cross_section": "In HSE06 the capture releases over three times its relaxation energy, where one vibration gives far too little, and other routes usually take over.", "direct_multiphonon_cross_section_at_300_K_cm²": {"HSE06": "under 1e-24", "DD-r²SCAN": "under 1e-24", "HISS": "under 1e-24", "r²SCAN": "under 1e-24"}, "in_HSE06": {"coupling_eV_per_u½Å": 0.0096, "coupling_taken_at": "Nb_Zr(+1)", "Sommerfeld_factor_at_300_K": 1.0}}, "agreement_between_methods": {"the_level_lies": {"in the gap's upper half": "HSE06, DD-r²SCAN, HISS and r²SCAN"}, "the_lower_barrier_on_the_curves_is": {"the electron's": "HSE06, DD-r²SCAN, HISS and r²SCAN"}, "the_electron's_capture_is": {"inverted": "HSE06, DD-r²SCAN, HISS and r²SCAN"}, "the_hole's_capture_is": {"inverted": "HSE06, DD-r²SCAN, HISS and r²SCAN"}, "range_of_λ_among_the_hybrids_as_percent_of_its_mean": 11}, "atoms_in_HSE06": {"orbital_that_takes_the_carrier": "By Löwdin's projections at x = 0.5 and one k-point, which can make like atoms differ, it has 73% on Nb1 (mostly d), and 1% on the half of the atoms that is furthest from the defect.", "bonds_and_near_distances_that_change_most_Å_from_+1_to_0": ["O3–Zr3 2.382 → 2.261", "O3–Nb1 2.049 → 2.165", "O1–Nb1 1.908 → 2.000", "Zr2–O2 2.138 → 2.052", "O2–Nb1 1.957 → 2.043", "Zr1–O1 2.233 → 2.153"], "columns": "atom | place at x = 0, in Å from the defect's middle | move to x = 1, in Å | moments at x = 0 and 1, in μB | Bader charges likewise", "nearest_atoms": ["Nb1 | 0.00 0.00 0.00 | -0.02 -0.01 0.03 | 0.00 0.77 | 2.94 2.56", "O1 | 1.14 1.38 -0.68 | 0.00 0.07 -0.04 | 0.00 0.02 | -1.26 -1.31", "O2 | 1.58 -1.11 0.29 | 0.04 -0.07 0.03 | 0.00 0.02 | -1.28 -1.31", "O3 | -0.66 -1.44 -1.30 | 0.01 -0.08 -0.08 | 0.00 0.03 | -1.34 -1.37", "O4 | -1.51 1.04 0.92 | -0.06 0.04 0.07 | 0.00 0.02 | -1.34 -1.37", "O5 | 0.71 0.61 1.85 | 0.01 0.01 0.03 | 0.00 0.01 | -1.30 -1.31", "O6 | -1.12 1.00 -1.62 | -0.03 0.01 0.00 | 0.00 0.01 | -1.36 -1.37", "O7 | -1.11 -1.57 1.24 | -0.02 -0.02 0.00 | 0.00 0.01 | -1.37 -1.38", "Zr1 | 0.39 2.14 -2.64 | 0.01 -0.01 0.02 | 0.00 0.01 | 2.73 2.73", "Zr2 | 2.88 -2.65 -0.43 | -0.01 0.01 0.01 | 0.00 0.01 | 2.74 2.73", "Zr3 | 0.42 -3.10 -2.62 | -0.02 0.01 0.01 | 0.00 0.01 | 2.73 2.73"]}, "curves_in_HSE06": {"columns": "x | Q in u½Å | the cell's energy in eV above its own minimum, of Nb_Zr(+1) | of Nb_Zr(0). Brackets mark a point that the curve leaves out, as one charge's electrons are changing their state there or before it, and a dash one that wasn't obtained.", "points": ["-1.86 | -2.34 | 2.618 | –", "-1.39 | -1.75 | 1.415 | –", "-0.93 | -1.17 | 0.612 | (1.961)", "-0.46 | -0.58 | 0.147 | 1.336", "0.00 | 0.00 | 0.000 | 0.634", "0.25 | 0.31 | 0.041 | 0.356", "0.50 | 0.63 | 0.162 | 0.158", "0.75 | 0.94 | 0.361 | 0.039", "1.00 | 1.26 | 0.634 | 0.000", "1.47 | 1.85 | 1.345 | 0.138", "1.98 | 2.50 | 2.399 | 0.598", "2.51 | 3.16 | 3.777 | 1.400", "3.05 | 3.85 | 5.546 | 2.603"]}, "host_crystal": {"primitive_cell_Å": ["5.1534 0.0000 -0.0098", "0.0000 5.2249 0.0000", "-0.8617 0.0000 5.2606"], "supercell_matrix": [[-1, -2, -1], [1, -2, 1], [-2, 1, 1]], "nearest_image_Å": 12.5, "means_over_directions_in_r²SCAN": {"optical_permittivity": 4.86, "static_permittivity": 20.1, "mean_longitudinal_optical_phonon_meV": 87}, "masses_of_one_band_and_valley_in_HSE06": {"electron": {"density_of_states": 3.1, "harmonic_mean": 1.4}, "hole": {"density_of_states": 3.3, "harmonic_mean": 2.6}}}, "run_times": ["HSE06 relaxation and search for lower electronic states in our DFT code, 3 runs (144 atoms): 23 to 34 s each on one H100.", "HSE06 in our DFT code: both charges' relaxations, the points of both curves, and the searches for lower electronic states (144 atoms): 197 s on one H100.", "HSE06 relaxation of the perfect supercell, and band edges in the primitive cell, in our DFT code (144 atoms): 16 s on one H200.", "HSE06 electron–phonon couplings with the band edges in our DFT code (144 atoms): 151 s on one H100.", "DD-r²SCAN in our DFT code: both charges' relaxations, the points of both curves, and the searches for lower electronic states (144 atoms): 287 s on one H100.", "DD-r²SCAN relaxation of the perfect supercell, and band edges in the primitive cell, in our DFT code (144 atoms): 24 s on one H200.", "HISS in our DFT code: both charges' relaxations, the points of both curves, and the searches for lower electronic states (144 atoms): 265 s on one H100.", "HISS relaxation of the perfect supercell, and band edges in the primitive cell, in our DFT code (144 atoms): 33 s on one H200.", "r²SCAN in our DFT code: both charges' relaxations, the points of both curves, and the searches for lower electronic states (144 atoms): 681 s on 32 vCPUs (Intel Xeon).", "r²SCAN relaxation of the perfect supercell, and band edges in the primitive cell, in our DFT code (144 atoms): 12 s on 32 vCPUs (AMD EPYC)."]}